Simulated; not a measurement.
{"formula": "V2O5", "space_group": "P-1", "property": "electronic permittivity and Born charges", "method": {"name": "HSE06 perturbation theory, with the ions held, on the structure from r²SCAN", "program": "dft", "known_error": "In our tests of HSE06 on 19 crystals without moments, the electronic permittivity was typically 2% from the measured one, and at worst 35% too low."}, "notes": ["The indices and the reflectance, at normal incidence, hold well below the gap and above the vibrations, and the polarisability is by Clausius and Mossotti's relation. A single permittivity is a mean over directions, and the single index and the reflectance follow from the mean electronic permittivity. The principal indices are listed lowest first, and the birefringence is their spread.", "Tensors have x along a and y in the plane of a and b, and a Born tensor is that of the atom at its site's listed position, with a row for each direction of the field. An element's sites are numbered in the structure's order.", "The structure's stability wasn't tested in HSE06.", "The remaining notes are on the crystal's structure and ground state.", "A crystal with this formula and space group has been made, but this one began from another, predicted structure, and needn't have the same arrangement of atoms.", "In our tests on thirteen oxides of pentavalent V, the gap in r²SCAN was from 13% narrower than the measured one to 30% wider, and more often wider."], "caution": "The crystal's structure or ground state is in some doubt; see the notes after the results.", "values": {"electronic_permittivity": 4.35, "refractive_index": 2.08, "principal_refractive_indices": [1.778, 2.076, 2.358], "birefringence": 0.58, "reflectance_below_the_gap": 0.124, "electronic_polarisability_Å3_per_formula_unit": 12.0, "electronic_permittivity_tensor": [[3.97, -0.97, -0.47], [-0.97, 4.35, 0.38], [-0.47, 0.38, 4.72]], "born_charges_e": [{"site": "V1", "mean": 4.94, "tensor": [[2.82, -0.91, -1.24], [-0.92, 4.23, 0.96], [-1.08, 0.03, 7.77]]}, {"site": "V2", "mean": 5.61, "tensor": [[6.14, -2.43, -0.38], [-2.44, 6.43, 0.45], [-0.58, 1.28, 4.27]]}, {"site": "O1", "mean": -2.61, "tensor": [[-2.45, 0.05, 0.58], [0.07, -2.73, -1.72], [0.63, -1.98, -2.66]]}, {"site": "O2", "mean": -2.09, "tensor": [[-1.1, 1.05, -0.75], [1.25, -3.21, 1.85], [-0.77, 2.04, -1.96]]}, {"site": "O3", "mean": -1.91, "tensor": [[-0.96, -0.26, 0.59], [-0.25, -0.33, -0.38], [0.43, 0.22, -4.43]]}, {"site": "O4", "mean": -1.86, "tensor": [[-1.24, 0.81, 0.94], [0.44, -2.21, -1.35], [0.79, -1.4, -2.11]]}, {"site": "O5", "mean": -2.08, "tensor": [[-3.2, 1.7, 0.26], [1.85, -2.17, 0.2], [0.59, -0.18, -0.87]]}]}, "measured": ["Measured on V2O5 (Pmmn): electronic permittivity 4.", "Measured on V2O5 (Pmmn): refractive index 2.42."], "structure": {"cell": {"a": 5.143, "b": 5.467, "c": 6.927, "alpha": 101.28, "beta": 93.96, "gamma": 89.91}, "sites": [["V", "2i", -0.0011, 0.4672, 0.3023], ["V", "2i", 0.2831, 0.1378, 0.0237], ["O", "2i", 0.0463, 0.8349, 0.8626], ["O", "2i", 0.1124, 0.3063, 0.7997], ["O", "2i", 0.2173, 0.5778, 0.522], ["O", "2i", 0.3458, 0.413, 0.1658], ["O", "2i", 0.4568, 0.9364, 0.1495]], "relaxed_in": "r²SCAN", "starting_structure": "a calculated one from the Open Quantum Materials Database"}, "ground_state": {"method": "r²SCAN", "program": "dft", "energy_above_hull_meV_per_atom": 100, "magnetic_order": "none"}, "notes_on_the_results": {"notes": ["The remaining notes are on the crystal's structure and ground state.", "The crystal lies 100 meV per atom above another structure of this formula, one from our own calculations in space group P4/n.", "Another structure of this formula, a measured one (COD 2020756) in space group Pmmn, lies 88 meV per atom below the crystal."]}, "run_times": {"this_property": ["HSE06 single point (14 atoms, 30 k-points): 16 s on 16 vCPUs (Intel Xeon).", "HSE06 DFPT permittivity and Born charges with their ground state (14 atoms, 30 k-points, further k-points of its own for the field's response): 88 s on 16 vCPUs (Intel Xeon).", "Together these used 28 vCPU-minutes."]}}